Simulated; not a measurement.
{"formula": "MgCoIn", "space_group": "Pmmm", "property": "relaxed structure and formation energy", "method": {"name": "r²SCAN", "program": "dft", "known_error": "On magnetic metals in our tests, it missed measured formation enthalpies by 0.08 eV per atom and volumes by 2% on average. Its competing phases and elements may have used any of our builds. Put on one zero, their energies agreed within 0.13 meV per atom in nine of ten, but about one magnetic run in fifty ended in another state."}, "notes": ["A learned potential took the relaxation's first steps, and DFT finished it. No distortion of lower symmetry was looked for, except any that an order of spins or orbitals brings, so the crystal may be unstable against one.", "The hull is built from a list of measured and predicted phases of these elements, in the same method. Most of those were relaxed by a learned potential and then loosely by DFT, which in a few left the potential's cell as it was.", "In our tests the cohesive energies of 22 transition metals missed by 0.4 eV per atom on average, and a compound carries its elements' errors in proportion.", "The states at the Fermi level are averaged over about 0.1 eV.", "The formation energy is relative to hcp Mg, ferromagnetic fcc Co (lower in r²SCAN than its usual form) and tetragonal In.", "Our list of phases has no other structure of this formula, so none was compared.", "r²SCAN puts the magnetic metals Cr, Fe and Co too low in energy beside many of their compounds, so one that has been made can seem unstable, most of all where that element is among its competing phases. In our tests, the formation energies of CoSb, Co₂P, Zr₂Co, HfCo₂, FeGe, FeSi and Cr₃Si lay about 0.1 to 0.2 eV per atom above measured ones, but those of Pt's alloys with Cr or Fe (CrPt₃, FePt, FePt₃ and Fe₃Pt) lay about as far below.", "r²SCAN can give a metal moments that are too large, or that the real one lacks, and can choose the wrong order."], "values": {"formation_energy_eV_per_atom": 0.051, "energy_above_hull_meV_per_atom": 142, "cohesive_energy_eV_per_atom": 2.89, "band_gap_eV": 0.0, "states_at_fermi_level_per_eV_per_atom": 0.13, "unenhanced_sommerfeld_coefficient_mJ_per_K2_per_mol_of_atoms": 0.3, "density_g_per_cm3": 5.73, "volume_Å3_per_atom": 19.14, "magnetic_order": "antiferromagnetic", "kind_of_order_is_decided_in_this_method": true, "net_moment_μB_per_formula_unit": 0.0, "dimensions_of_bonding": 3, "is_polar": false, "nearest_neighbours_Å": {"Co–In": 2.61, "Mg–Co": 2.7}, "neighbours": {"Mg": "4 Co at 2.70 Å, 2 Mg at 2.92 Å and 4 In at 3.13 Å", "Co": "4 In at 2.61 Å, 4 Mg at 2.70 Å and 2 Co at 2.92 Å", "In": "4 Co at 2.61 Å, 2 In at 2.92 Å and 4 Mg at 3.13 Å"}, "lowest_mixture_of_other_formulas": [{"formula": "MgIn", "space_group": "P4/mmm", "share_of_atoms": 0.667, "formation_energy_eV_per_atom": -0.136, "structure_is_from": "the Materials Project"}, {"formula": "Co", "share_of_atoms": 0.333}], "energy_above_that_mixture_meV_per_atom": 142}, "structure": {"cell": {"a": 2.924, "b": 4.336, "c": 4.529}, "sites": [["Mg", "1a", 0, 0, 0], ["Co", "1d", 0.5, 0, 0.5], ["In", "1g", 0, 0.5, 0.5]], "relaxed_in": "r²SCAN", "before_relaxation": {"source": "a calculated one from the Alexandria database", "space_group": "Pmmm", "cell": {"a": 2.91, "b": 4.383, "c": 4.487}, "sites": [["Mg", "1a", 0, 0, 0], ["Co", "1d", 0.5, 0, 0.5], ["In", "1g", 0, 0.5, 0.5]]}}, "notes_on_the_results": {"notes": ["It has no gap, as the valence and conduction bands overlap, by at least 0.23 eV."]}, "run_times": {"relaxation_and_ground_state": ["The learned potential PET-OMat, first guess at the structure, which DFT may not use (3 atoms): 10 s on 4 vCPUs (AMD EPYC).", "r²SCAN single point, 17 runs: from 5 s (3 atoms, 840 k-points, light settings) to 19 s (6 atoms, 480 k-points, spin-polarised, light settings) on 4 vCPUs, summing to 2.9 min.", "r²SCAN single point (12 atoms, 240 k-points, spin-polarised, light settings): 6 s on 16 vCPUs (AMD EPYC).", "r²SCAN relaxation, 4 runs (3 atoms, 648 k-points, spin-polarised): from 15 s to 32 s (both of those: 6 steps) on 4 vCPUs (AMD EPYC), summing to 99 s.", "r²SCAN relaxation, 5 runs: from 5 s (6 atoms, 324 k-points, spin-polarised, 2 steps) to 27 s (3 atoms, 3,520 k-points, spin-polarised, 5 steps) on 16 vCPUs (AMD EPYC), summing to 64 s.", "r²SCAN single point with band energies, 4 runs (6 atoms, 768 k-points, spin-polarised): from 7 s (bands at 11 k-points) to 29 s (bands at 1,058 k-points) on 16 vCPUs (AMD EPYC), summing to 65 s.", "Together these used 55 vCPU-minutes."]}}